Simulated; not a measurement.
{"formula": "Ti4MoGa3", "space_group": "I4/mmm", "property": "plasma frequency and Fermi velocity", "method": {"name": "r²SCAN", "program": "The DFT code and BoltzTraP2 26.3.1", "known_error": "In our tests on 28 metals, its plasma frequencies missed the measured ones by 13% in the median and were mostly too high, most of all in the magnets Fe and FeSn, at 1.7 and 2.6 times the measured."}, "notes": ["BoltzTraP2 interpolated the bands from 957 irreducible k-points. The sums over the Fermi surface are at 300 K, without spin–orbit coupling. The plasma frequency is Drude's, unscreened. All electrons are taken to have one mean free path λ, which isn't calculated. Correlations that make electrons heavier are left out."], "structure": {"cell": {"a": 4.401, "c": 12.845}, "sites": [["Ti", "8g", 0, 0.5, 0.1228], ["Mo", "2a", 0, 0, 0], ["Ga", "2b", 0, 0, 0.5], ["Ga", "4e", 0, 0, 0.2426]], "relaxed_in": "r²SCAN", "starting_structure": "a calculated one from the Alexandria database"}, "values": {"plasma_frequency_eV": 2.34, "rms_fermi_velocity_1e5_m_per_s": 2.38, "resistivity_times_mean_free_path_1e-16_ohm_m2": 22.5, "lowest_plasma_frequency_eV": 2.21, "highest_plasma_frequency_eV": 2.4, "resistivity_times_mean_free_path_along_best_axis_1e-16_ohm_m2": 21.2, "resistivity_times_mean_free_path_along_worst_axis_1e-16_ohm_m2": 25.9}, "ground_state": {"method": "r²SCAN", "program": "dft", "energy_above_hull_meV_per_atom": 43, "magnetic_order": "none"}, "notes_on_the_results": {"notes": ["The plasma frequency is 2.40 eV in the ab plane and 2.21 along c, with a root mean square of 2.34. On their own k-mesh, these sums have 0.58 states per eV and atom at the Fermi level.", "The resistivity times λ is 21.2 × 10⁻¹⁶ Ω m² in the ab plane and 25.9 along c, with a harmonic mean of 22.5."]}, "run_times": {"this_property": ["r²SCAN single point with band energies, 2 runs (8 atoms, 400 k-points): 12 s (bands at 65 k-points) and 19 s (bands at 161 k-points) on 4 vCPUs.", "r²SCAN single point with band energies, 5 runs (8 atoms, 400 k-points): from 7 s (bands at 387 k-points) to 13 s (bands at 320 k-points) on 16 vCPUs, summing to 50 s.", "BoltzTraP2, band interpolation and Boltzmann transport, 4 runs (8 atoms, 6 bands): from 3 s (65 irreducible k-points) to 8 s (957 irreducible k-points) on 4 vCPUs (Intel Xeon), summing to 18 s.", "Together these used 17 vCPU-minutes."]}}